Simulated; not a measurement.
{"formula": "Fr2(OH)Cl", "space_group": "P2_1/m", "property": "refractive index and optical absorption", "method": {"name": "r²SCAN+rVV10 by independent particles, moved to HSE06's gap, without excitons, local fields, phonons or spin–orbit coupling", "program": "dft", "known_error": "In our tests on 54 crystals with direct gaps over 1.2 eV, it missed the refractive index measured below the gap by 3% on average, while Abbe numbers were about a quarter too high, and absorption near the edge was often only half the measured."}, "notes": ["The remaining notes are on the crystal's structure and ground state.", "Nearly all the compounds of Fr from which the hull is built are copies of like elements' compounds, so a missing competing phase is likelier than usual.", "The gap in r²SCAN+rVV10 is typically 20 to 30% too narrow, by our tests."], "caution": "Some of these results are doubtful; see the notes after them.", "values": {"refractive_index_at_long_wavelengths": 1.67, "electronic_permittivity": 2.77, "refractive_index_at_589_nm": 1.69, "refractive_index_at_589_nm_by_polarisation": {"at 31° from a": 1.68, "along b": 1.69, "at 12° from c": 1.69}, "birefringence_at_long_wavelengths": 0.009, "birefringence_at_589_nm": 0.012, "abbe_number": 47, "onset_of_direct_absorption_at_1_per_μm_eV": 4.94, "onset_above_band_gap_eV": 0.44, "onset_of_direct_absorption_at_10_per_μm_eV": 6.18, "direct_absorption_at_589_nm_per_μm": 0, "efficiency_of_an_ideal_solar_cell_0.5_μm_thick_by_direct_absorption_percent": 0.0}, "structure": {"cell": {"a": 6.946, "b": 4.741, "c": 9.3, "beta": 108.63}, "sites": [["Fr", "2e", 0.2121, 0.25, 0.3946], ["Fr", "2e", 0.2315, 0.25, 0.9564], ["O", "2e", 0.7936, 0.25, 0.8262], ["H", "2e", 0.647, 0.25, 0.7866], ["Cl", "2e", 0.6723, 0.25, 0.3028]], "relaxed_in": "r²SCAN+rVV10", "starting_structure": "a guess, made by putting other elements into another crystal's structure, with its cell estimated from like compounds, by learned potentials and a fit to DFT's volumes"}, "ground_state": {"method": "r²SCAN+rVV10", "program": "dft", "energy_above_hull_meV_per_atom": 22, "magnetic_order": "none"}, "notes_on_the_results": {"notes": ["Every transition is moved up by 0.99 eV, which makes the least direct gap 4.75 eV, as in HSE06. The band gap in HSE06 is 4.50 eV, and without phonons nothing is absorbed between the two.", "The transition across r²SCAN+rVV10's least direct gap, at Γ, is forbidden or nearly so: its Kane energy 2|p|²/m is under 0.01 eV. The first transition at that point whose mean Kane energy is 1 eV or more lies 0.04 eV higher.", "Some polarisation reaches 1 per μm at 4.81 eV, and at 6.08 eV all of them do, a spread of 1.26 eV. The first polarisation lies along b and the last perpendicular to the bc plane, 90° apart.", "Up to 12 eV, the mean ε₂, smoothed by 0.1 eV, has peaks of 2.1 at 8.2 eV and 2.6 at 10.0 eV.", "Spin–orbit coupling, which is left out, narrows the least direct gap by 0.11 eV, and may move the onsets by as much.", "The onsets share the error of HSE06's gap. In our tests on crystals other than halides to which it gave 4 to 6 eV, HSE06 missed 14 measured band gaps by 0.4 eV on average, nearly always too narrow, and 28 edges of absorption by as much, either way."]}, "run_times": {"this_property": ["HSE06 single point with band energies (10 atoms, 24 k-points, bands at 4 k-points): 11 s on 16 vCPUs (Intel Xeon).", "r²SCAN+rVV10 single point with independent-particle optics, 2 runs (10 atoms, 60 k-points): 66 s (1 k-point for the optics, 26 empty bands) and 8.2 min (52 empty bands, k·p interpolation between the k-points) on 4 vCPUs (Intel Xeon).", "Together these used 40 vCPU-minutes."]}}